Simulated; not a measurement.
{"formula": "TmOI", "space_group": "P4/nmm", "property": "point defect", "of": {"defect": "interstitial Tm"}, "method": {"name": "r²SCAN+rVV10 supercell at one k-point, searched from several starting structures in PBEsol, corrected for its size, and set against HSE06's band edges, with the 4f electrons of Tm held in the core, as many as Tm³⁺ has", "program": "VASP 6.6.1, with our DFT code for the band edges and the permittivity, and pydefect 0.10.1 for the correction", "known_error": "This sort of defect wasn't checked systematically, but donors' levels deeper than 0.1 eV were 0.4 eV from measured ones on average, and anion vacancies' 0.6 eV; any level at which the 4f shell of Tm gains or loses an electron is missing, and so is any charge that needs one; formation energies were 0.5 eV off for Schottky and Frenkel pairs, nearly all in halides, and a like calculation of neutral oxygen vacancies was 0.8 eV off."}, "notes": ["Charges from +3 to −1 were calculated, in a supercell of 48 atoms whose images lie 10.9 Å apart. There, at one mean-value k-point, away from Γ, VASP relaxed 18 defect structures with PBEsol, and then, with r²SCAN+rVV10, the best at each charge that the defect held. A relaxation stops, often at its first step in the second functional, once it is predicted to gain under 4 meV more in the first or 8 meV in the second, and that gain is counted. One that runs out of steps may have up to 50 meV left. The size correction (after Kumagai and Oba) uses a static permittivity of 5.8 to 15.6 by axis.", "The competing phases have Tm only as trivalent, so a real phase with another valence could raise the defect's least cost.", "The remaining notes are on the crystal's structure and ground state.", "Tm is calculated as trivalent, with its 4f electrons held in the core, so their moment and levels are left out. Its PAW file is pslibrary's, regenerated with an added f projector that was set by agreement with VASP.", "Tm's empty 4f level may really lie below the conduction band, and narrow the gap.", "The gap in r²SCAN+rVV10 is usually too narrow, unless a real 4f level lies inside it.", "With spin–orbit coupling a gap in r²SCAN+rVV10 is usually too narrow, so it needn't be nearer the real one than the gap without.", "The ground state's values with spin–orbit coupling are our DFT code's without it, plus the changes that VASP finds in r²SCAN, since our DFT code can't add it with our PAW files that hold 4f electrons in the core."], "caution": "Some of these results are doubtful; see the notes after them.", "values": {"host_band_gap_eV": 4.27, "stable_charges": [3, 2, 1, 0, -1], "transition_levels": [{"charges": "+3/+2", "above_valence_band_eV": 1.62, "below_conduction_band_eV": 2.66}, {"charges": "+2/+1", "above_valence_band_eV": 2.94, "below_conduction_band_eV": 1.33}, {"charges": "+1/0", "above_valence_band_eV": 3.33, "below_conduction_band_eV": 0.94}, {"charges": "0/-1", "above_valence_band_eV": 3.75, "below_conduction_band_eV": 0.53}], "formation_energy_with_fermi_level_at_valence_band_top_eV": {"+3": -4.0, "+2": -2.39, "+1": 0.55, "0": 3.88, "-1": 7.63}, "formation_energy_with_fermi_level_in_mid_gap_eV": 1.88, "growth_for_these_energies": {"favours_the_defect": "most", "chemical_potentials_from_elements_at_0_K_eV": {"Tm": 0.0}, "in_equilibrium_with": ["elemental Tm"]}, "opposite_growth": {"chemical_potentials_from_elements_at_0_K_eV": {"Tm": -4.32}, "in_equilibrium_with": ["I₂ gas at 1000 K and 1 bar", "solid Tm₂O₃ from the Materials Project"], "adds_to_formation_energy_eV": 4.32}, "unpaired_electrons_outside_4f_shells": {"+3": 0, "+2": 1, "+1": 2, "0": 3, "-1": 4}, "capture_of_a_carrier": {"charge_before": 3, "captures": "electron", "zero_phonon_line_eV": 2.66, "relaxation_energy_eV": 0.49, "mean_phonon_energy_meV": 31, "huang_rhys_factor": null, "classical_barrier_to_nonradiative_capture_eV": 2.36, "emission_peak_if_radiative_eV": 2.16, "emission_width_at_300_K_eV": 0.4}}, "structure": {"origin_choice": 2, "cell": {"a": 3.85, "c": 9.156}, "sites": [["Tm", "2c", 0.25, 0.25, 0.1155], ["O", "2a", 0.75, 0.25, 0], ["I", "2c", 0.25, 0.25, 0.6786]], "relaxed_in": "r²SCAN+rVV10", "starting_structure": "a measured one from the Crystallography Open Database"}, "ground_state": {"method": "r²SCAN+rVV10", "program": "our DFT code", "energy_above_hull_meV_per_atom": 0, "magnetic_order_without_4f_moments": "none"}, "notes_on_the_results": {"notes": ["Aligned by the mean electrostatic potential, HSE06's valence-band top lies 0.34 eV below r²SCAN+rVV10's, and its conduction-band bottom 0.23 eV above r²SCAN+rVV10's, whose gap is 3.70 eV with the supercell's settings. These values leave out spin–orbit coupling, which narrows the ground state's gap by 0.22 eV. The 4f electrons of Tm are held in the core, so any band edge, level or trapping that they would bring is left out. Unless it is said below, a deep level stays put while those edges move, so its depth changes by that edge's shift.", "At a charge of +3, it has 5 I at 2.69 to 2.90 Å and 1 Tm at 3.27 Å. At a charge of +2, with one unpaired electron and 88% of the atoms' spin on two Tm, it has 5 I at 2.73 to 3.23 Å, and 2 I atoms have moved 0.6 to 0.8 Å away from it. At a charge of +1, with two unpaired electrons and 52% of the atoms' spin on one Tm, it has 5 I at 2.74 to 3.14 Å and 1 Tm at 3.28 Å, and one I atom has moved 1.1 Å away from it. At a charge of 0, with three unpaired electrons and 44% of the atoms' spin on one Tm, it has 4 I at 2.79 to 2.92 Å. At a charge of −1, with four unpaired electrons and 40% of the atoms' spin on one Tm, it has 4 I at 2.88 Å.", "At a charge of +3 the defect can capture an electron from the conduction-band bottom, which frees 2.66 eV. The atoms then move, by 21.5 amu^½ Å in mass-weighted distance, and give 0.49 eV to phonons, so the emission peaks at 2.16 eV. Of that relaxation, 0.21 eV is the correction for the cell's size, mostly for the ions' polarisation beyond it. The motion and its forces are only those within the cell. By the forces that set off that motion, the phonons' mean energy is 31 meV, and so the Huang–Rhys factor is 16. That makes the band 0.29 eV wide at half its height in the cold, and 0.40 eV at 300 K. The two states' parabolas cross 2.4 eV up, which is the classical barrier to capture without light. Any error in HSE06's gap passes into these energies. Stiff modes rule the phonons' mean energy, and far softer ones the atoms' motion, so that Huang–Rhys factor can't be trusted. This isn't the light of a transition within Tm's own d or f shells, which wasn't calculated. In our tests in GaN, this method's emission peaks were 0.15 to 0.9 eV too low.", "I₂ and O₂ are taken as no richer than at 1000 K and 1 bar, and all else is at 0 K. With the Fermi level less than 1.33 eV above the valence-band top its energy is below zero, so it would form until it had pushed the Fermi level back.", "The size correction reaches 1.9 eV, so the energy at a charge of +3 is less sure. Each charge's spin was chosen at a k-point that splits degenerate levels, and in PBEsol unless another came close there, so a higher one may be the true one. Only its likeliest places were calculated, so a lower one may have been missed. Only the nearest neighbours are listed, so longer bonds may be left out. HSE06 often makes so wide a gap too narrow, by a few tenths of an eV or, in the widest, by over 2 eV, so levels may lie further from one edge or both than is given, and one just inside the true gap may be missed. The edges' error also passes into the formation energies of charged states, and of those with a shallow or localised carrier.", "The remaining notes are on the crystal's structure and ground state.", "Learned potentials relaxed some other structures of this formula and put them higher, and DFT didn't calculate them, so one may still be lower.", "The ground state's band edges weren't searched for again with spin–orbit coupling, so its gap with that may be too wide."]}, "run_times": {"this_property": ["Our DFT code, r²SCAN single point, 2 runs (6 atoms): 8 s (294 k-points) and 10 s (72 k-points) on 4 vCPUs (Intel Xeon).", "Our DFT code, r²SCAN single point with band energies, 3 runs (6 atoms): from 6 s (72 k-points, bands at 13 k-points) to 8 s (72 k-points, bands at 65 k-points) on 4 vCPUs (Intel Xeon), summing to 20 s.", "Our DFT code, HSE06 single point with band energies (6 atoms, 36 k-points, bands at 1 k-point): 10 s on 16 vCPUs (AMD EPYC).", "Our DFT code, r²SCAN DFPT Γ-point phonons, permittivity and Born charges with their ground state (6 atoms, 72 k-points, 480-point k-mesh for the field's response in a reduced basis, 1,536-point k-mesh for the sum of the electric susceptibility): 11 min on 4 vCPUs (Intel Xeon).", "pydefect, finite-size charge corrections, 21 runs: 2 to 3 s each on 4 vCPUs (AMD EPYC), summing to 47 s.", "Its runs, timed or not, include those on the perfect crystal, and any on an element, but not those behind its hull of competing phases."]}}